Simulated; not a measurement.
{"formula": "Sc4RuIn", "space_group": "C2/c", "property": "magnetic moments under pressure", "method": {"name": "r²SCAN, from cells of slightly less and more volume with the shape and atoms relaxed, at 0 K", "program": "dft", "known_error": "In our tests of r²SCAN on three strongly magnetic metals, the net moment's fall with pressure was within 12% of the measured one in two of them, but three times too small in YFe₂, and in 29 crystals whose d ln m/d ln V was 1 or more, another meta-GGA found no magnetic order in half, and typically differed by a factor of two in the rest."}, "caution": "Some of these results are doubtful; see the notes after them.", "values": {"log_moment_slope_with_log_volume": null, "hydrostatic_bulk_modulus_GPa": 55.2}, "structure": {"cell": {"a": 8.222, "b": 12.165, "c": 5.779, "beta": 108.02}, "sites": [["Sc", "8f", 0.108, 0.1666, 0.0508], ["Sc", "8f", 0.22, 0.4225, 0.3806], ["Ru", "4e", 0, 0.0014, 0.25], ["In", "4e", 0, 0.6287, 0.25]], "relaxed_in": "r²SCAN", "starting_structure": "a guess, made by putting other elements into a known structure and scaling its cell"}, "ground_state": {"method": "r²SCAN", "program": "dft", "energy_above_hull_meV_per_atom": 80, "magnetic_order": "ferromagnetic", "kind_of_order_is_decided_in_this_method": false}, "notes_on_the_results": {"notes": ["With 2% less and more volume (steps of 0.02 in ln V), and the shape and atoms relaxed, in the same magnetic order, the pressure changes by +1.16 and −1.05 GPa, which is a bulk modulus of 55.2 GPa. Each 1% of volume changes a by 0.30%, b by 0.48% and c by 0.22%, and the angles too.", "The integral of the spin density's size, which is 0.19 μB per atom, changes by −4.27% when squeezed and by −0.54% when stretched. Those make no single slope, as where the spin state changes. The squeezed side alone gives a d ln m/d ln V of 2.14 and the stretched side −0.27, and neither counts as a result.", "Its elastic constants didn't settle whether the structure is mechanically stable, and these results are for it with its symmetry kept.", "The remaining notes are on the crystal's structure and ground state.", "The magnetic order is undecided, since the lowest states are too close to rank with confidence. DFT often gives a metal weak moments that the real one lacks, so this one's may not be real."]}, "run_times": {"this_property": ["r²SCAN relaxation in a fixed cell, 9 runs (12 atoms, 360 k-points, spin-polarised): from 2.3 min (2 steps) to 5.5 min (4 steps) on 16 vCPUs (Intel Xeon), summing to 34 min."]}}